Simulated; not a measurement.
{"formula": "Rb2MgF4", "space_group": "I4/mmm", "property": "band gap", "method": {"name": "HSE06, without phonons or spin–orbit coupling, but for the values that name the coupling", "program": "dft"}, "notes": ["Coordinates of k are in the reciprocal axes of the conventional cell."], "values": {"band_gap_eV": 8.6, "gap_type": "indirect", "valence_top_at": "zone-boundary point k = (0.5, 0.5, 0)", "conduction_bottom_at": "Γ", "least_direct_gap_eV": 8.74, "least_direct_gap_at": "Γ", "band_gap_with_spin_orbit_eV": 8.59}, "structure": {"cell": {"a": 4.052, "c": 13.791}, "sites": [["Rb", "4e", 0, 0, 0.3513], ["Mg", "2a", 0, 0, 0], ["F", "4c", 0, 0.5, 0], ["F", "4e", 0, 0, 0.1446]], "relaxed_in": "r²SCAN", "starting_structure": "a calculated one from the Materials Project"}, "ground_state": {"method": "r²SCAN", "program": "dft", "energy_above_hull_meV_per_atom": 0, "band_gap_eV": 7.31, "magnetic_order": "none"}, "notes_on_the_results": {"notes": ["The gap with spin–orbit coupling is HSE06's, less the 0.01 eV that the coupling takes from the gap in r²SCAN on this structure."], "on_the_method": {"known_error": "In our tests on 19 halides to which it gave over 6 eV, HSE06 was 2 eV narrower than the measured gap on average."}}, "run_times": {"this_property": ["HSE06 single point with band energies (7 atoms, 75 k-points, bands at 5 k-points): 10 s on 16 vCPUs (AMD EPYC).", "r²SCAN+SOC single point with band energies (7 atoms, 72 k-points, with a search for the band edges over many further k-points): 5 s on 16 vCPUs (AMD EPYC).", "Together these used 4.0 vCPU-minutes.", "Of these, the runs added for a study of the band edges with spin–orbit coupling (methods run: r²SCAN+SOC) used 80 vCPU-seconds.", "A calculation may also rest on runs that weren't added for it."]}}